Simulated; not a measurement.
{"formula": "SrV2O2F8", "space_group": "C2/m", "property": "spin–orbit splittings at the band edges", "method": {"name": "r²SCAN with spin–orbit coupling", "program": "dft", "known_error": "In our tests on 11 semiconductors with no atom heavier than tellurium, r²SCAN's split-off energies were typically 5% under the measured ones (in Carrier and Wei, arXiv:cond-mat/0403409), while its gaps are usually too narrow, and its spin splittings have had only one test against measurement (Sakano et al., arXiv:1205.3005)."}, "notes": ["The bands, and so the gap, were made self-consistent with spin–orbit coupling, with no atom moved.", "The crystal has an inversion, which with time reversal keeps every level twofold, so no band's spins are split.", "The remaining notes are on the crystal's structure and ground state.", "In our tests on thirteen oxides of pentavalent V, the gap in r²SCAN was from 13% narrower than the measured one to 30% wider, and more often wider."], "values": {"r²SCAN_gap_without_the_coupling_eV": 3.64, "r²SCAN_gap_with_the_coupling_eV": 3.64, "valence_top_at": "Γ", "conduction_bottom_at": "Γ", "valence_spin_splitting_meV": 0, "valence_spin_splitting_coefficient_α_eV_Å": 0, "conduction_spin_splitting_meV": 0, "conduction_spin_splitting_coefficient_α_eV_Å": 0}, "structure": {"cell": {"a": 7.466, "b": 7.638, "c": 7.207, "beta": 116.1}, "sites": [["Sr", "2a", 0, 0, 0], ["V", "4i", 0.3461, 0, 0.7369], ["O", "4i", 0.3223, 0, 0.5116], ["F", "4i", 0.0954, 0, 0.7103], ["F", "4i", 0.3801, 0, 0.0963], ["F", "8j", 0.1433, 0.2683, 0.2048]], "relaxed_in": "r²SCAN+rVV10", "starting_structure": "a guess, made by putting other elements into another crystal's structure, and relaxing or resizing it with learned potentials"}, "ground_state": {"method": "r²SCAN+rVV10", "program": "dft", "energy_above_hull_meV_per_atom": 0, "magnetic_order": "none"}, "notes_on_the_results": {"notes": ["Without the coupling, neither edge is a threefold level that lies clear of the other bands, so no split-off energy is given."]}, "run_times": {"this_property": ["r²SCAN single point, 2 runs (13 atoms): 11 s (54 k-points) and 20 s (243 k-points) on 4 vCPUs (AMD EPYC).", "r²SCAN single point with band energies (13 atoms, 54 k-points, bands at 89 k-points): 8 s on 16 vCPUs (AMD EPYC).", "r²SCAN single point with band energies (13 atoms, 54 k-points, bands at 5 k-points): 10 s on 4 vCPUs (AMD EPYC).", "r²SCAN+SOC single point with band energies (13 atoms, 54 k-points, with a search for the band edges over many further k-points): 8 s on 16 vCPUs (AMD EPYC).", "Together these used 7.0 vCPU-minutes."]}}